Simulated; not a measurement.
{"formula": "LuH2", "space_group": "Fm-3m", "property": "relaxed structure and ground state", "method": {"name": "SCAN", "program": "VASP 6.6.1", "in_general": "The crystal is relaxed with density functional theory in VASP, a plane-wave PAW code, using SCAN, a meta-GGA functional, with spin. DFT starts from a learned potential's guess (PET-MAD or PET-OMat) where that lies near the starting structure, and from the starting structure too where the guess goes far. A few collinear magnetic orders are tried wherever a moment survives, and the relaxation keeps the starting symmetry unless such an order lowers it. All this is at 0 K, for perfectly ordered crystals, without zero-point energy, spin–orbit coupling, a Hubbard U or long-range dispersion forces. VASP gives the energies, forces and stresses, and our own optimiser moves the atoms and the cell, with the stress corrected for the finite cutoff."}, "structure": {"cell": {"a": 4.969}, "sites": [["Lu", "4a", 0, 0, 0], ["H", "8c", 0.25, 0.25, 0.25]], "relaxed_in": "SCAN", "starting_structure": "a measured one from the Crystallography Open Database", "before_relaxation": {"space_group": "Fm-3m", "cell": {"a": 5.033}, "sites": [["Lu", "4a", 0, 0, 0], ["H", "8c", 0.25, 0.25, 0.25]]}}, "values": {"volume_Å3_per_atom": 10.22, "density_g_per_cm3": 9.58, "formation_energy_eV_per_atom": -0.755, "band_gap_eV": 0.0, "magnetic_order": "none"}, "measured": ["Measured at an unlisted temperature: a = 5.033 Å (Wyckoff, Crystal Structures, volume 1, 1963; COD 9009021). The relaxed volume is 3.8% smaller."], "notes_on_the_results": {"notes": ["Relaxed LuH₂: space group Fm-3m, 3 atoms in the primitive cell, 10.22 Å³ per atom, 9.58 g/cm³", "Neighbours: Lu has 8 H at 2.15 Å and 12 Lu at 3.51 Å [LuH₈ cube]. H has 4 Lu at 2.15 Å.", "Formation energy: −0.755 eV per atom, from hcp Lu (space group P6_3/mmc, ferromagnetic in SCAN, unlike the real metal) and H₂ molecules.", "Magnetism: no moments. No lower state came from starting with parallel spins.", "Band gap (SCAN): none, so it is a metal. The density of states at the Fermi level, averaged over about 0.1 eV, is 0.18 per eV per atom."]}, "run_times": {"this_calculation": ["VASP, SCAN single point, 3 runs (3 atoms, light settings): from 23 s (9×9×9 k-mesh) to 39 s (9×9×9 k-mesh, spin-polarised) on 4 vCPUs (Intel Xeon), summing to 91 s.", "The learned potential PET-OMat, finite-difference Hessian to precondition DFT's relaxation, 2 runs (3 atoms): 6 to 11 s each on 4 vCPUs (Intel Xeon).", "VASP, SCAN relaxation, 2 runs (3 atoms, 3 steps): 2.1 min (9×9×9 k-mesh) and 3.8 min (15×15×15 k-mesh) on 4 vCPUs.", "VASP, SCAN single point with band energies (3 atoms, 11×11×11 k-mesh, bands at 132 k-points): 81 s on 4 vCPUs (Intel Xeon).", "Together these used 36 vCPU-minutes."]}}